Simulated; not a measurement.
{"formula": "NpRh2Ge2", "space_group": "I4/mmm", "property": "surface energy and work function", "of": {"face": "(1 0 1)", "terminations": ["Rh, with Ge at 0.48 Å beneath it as cut", "Np, with Rh at 0.96 Å beneath it as cut"]}, "method": {"name": "r²SCAN on a slab", "program": "dft"}, "notes": ["The cut breaks 17.2 Np–Ge (3.19 to 3.21 Å), 17.2 Np–Rh (3.33 to 3.34 Å), 8.6 Rh–Ge (2.45 Å) and 8.6 Rh–Rh (2.92 Å) bonds per nm², for the two new faces together.", "The slab's two sides differ, so its energy and stress are their means, and any pair of numbers is in the order of the terminations.", "The slab is bare and stoichiometric. A learned potential (PET-OMat) chose its cut and starting positions, from which r²SCAN relaxed it, with its middle held.", "The values leave out spin–orbit coupling.", "The remaining notes are on the crystal's structure and ground state.", "A partly filled 5f shell has several states in r²SCAN, and a calculation can end in one that is up to 0.1 eV per atom above the lowest, with another gap and another ranking of the magnetic orders. In our tests, r²SCAN's volumes for metals with moments on uranium, plutonium or americium ran from 6% too small to 15% too large.", "The ground state's moments on neptunium are the spins alone, without the orbital moments that spin–orbit coupling brings. The real moments on neptunium, and their order, may be quite different, and in many such metals they vanish.", "DFT can miss strong correlation in the 5f bands of neptunium, so the real states at the Fermi level may be quite different.", "r²SCAN can give a metal moments that are too large, or that the real one lacks, and can choose the wrong order."], "caution": "Some of these results are doubtful; see the notes after them.", "structure": {"cell": {"a": 4.133, "c": 10.483}, "sites": [["Np", "2a", 0, 0, 0], ["Rh", "4d", 0, 0.5, 0.25], ["Ge", "4e", 0, 0, 0.3762]], "relaxed_in": "r²SCAN", "starting_structure": "a calculated one from the Materials Project", "slab": {"atoms": 20, "thickness_A": 15.4, "surface_cell": {"a": 4.14, "b": 6.0, "gamma": 110.2}}}, "values": {"mean_surface_energy_J_per_m2": null, "work_function_eV": null}, "ground_state": {"method": "r²SCAN", "program": "dft", "energy_above_hull_meV_per_atom": 0, "magnetic_order": "ferromagnetic", "kind_of_order_is_decided_in_this_method": false}, "notes_on_the_results": {"notes": ["The slab, or the cell that it's set against, may not have kept the crystal's state of spins and orbitals. So its figures are unreliable, and none is given as a value.", "The remaining notes are on the crystal's structure and ground state.", "The magnetic order is undecided, since an order that lay near or below parallel spins in rougher runs has no final run on this structure."], "on_the_method": {"known_error": "None applies, since it gives no value."}}, "run_times": {"this_property": ["The learned potential PET-OMat, first guess at the structure, which DFT may not use (10 atoms): 10 s on 4 vCPUs (AMD EPYC).", "The learned potential PET-OMat, screening and relaxations of candidate slabs, 3 runs (at most 96 atoms): from 51 s (1 face) to 3.3 min (12 faces) on 16 vCPUs (AMD EPYC), summing to 5.4 min.", "r²SCAN relaxation in a fixed cell, with its SCF unconverged, 5 runs (spin-polarised, cell with vacuum): from 8.3 min (20 atoms, 45 k-points) to 1.8 h (40 atoms, 36 k-points, 3 steps) on 16 vCPUs (AMD EPYC), summing to 3.9 h.", "r²SCAN relaxation in a fixed cell, 3 runs (spin-polarised, cell with vacuum): from 18 min (20 atoms, 45 k-points, 4 steps) to 2.7 h (40 atoms, 27 k-points, 5 steps) on 32 vCPUs (AMD EPYC), summing to 3.9 h.", "r²SCAN relaxation in a fixed cell (20 atoms, 81 k-points, spin-polarised, cell with vacuum, 7 steps): 27 min on 16 vCPUs (AMD EPYC).", "r²SCAN single point, 2 runs (spin-polarised, cell with vacuum): 7.4 min (20 atoms, 98 k-points) and 68 min (40 atoms, 56 k-points) on 16 vCPUs (AMD EPYC).", "r²SCAN single point, 5 runs (spin-polarised): from 29 min (10 atoms, 1,274 k-points) to 77 min (20 atoms, 196 k-points, cell with vacuum) on 32 vCPUs (Intel Xeon), summing to 4.4 h.", "r²SCAN single point, with its SCF unconverged, 5 runs (spin-polarised): from 15 min (10 atoms, 1,764 k-points) to 27 min (20 atoms, 196 k-points, cell with vacuum) on 16 vCPUs (AMD EPYC), summing to 91 min.", "r²SCAN single point, with its SCF unconverged, 2 runs (20 atoms, 728 k-points, spin-polarised): 23 to 51 min each on 32 vCPUs (AMD EPYC).", "r²SCAN single point, out of memory (20 atoms, 728 k-points, spin-polarised): 5 s on 32 vCPUs (AMD EPYC).", "r²SCAN relaxation in a fixed cell, out of memory (40 atoms, 36 k-points, spin-polarised, cell with vacuum): 5 s on 32 vCPUs (AMD EPYC).", "Together these used 422 vCPU-hours.", "These runs were for 5 cuts of its faces together."]}}